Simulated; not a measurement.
{"formula": "SrRu2Si2", "space_group": "Fddd", "property": "orbital make-up of the electronic states", "method": {"name": "r²SCAN, with Löwdin's projections of the states", "program": "our DFT code", "known_error": "In our tests on 61 crystals, our DFT code and VASP agreed within 0.05 eV on a centre and 1 point on a share nine times in ten, but another choice of orbitals often changes a share by 10 to 60% of itself, and typically moves a centre by 0.1 eV, or by 0.3 for an early metal's d and 0.7 for a metal's p."}, "notes": ["Our DFT code projects the states on free atoms' orbitals, made orthogonal by Löwdin's method, and our own script averages over energy, so counts and shares are approximate.", "A shell's centre is the mean energy of the middle 80% of its filled states, over all its element's atoms, and its marks are the means around their 10% and 90% points. Its count includes its share of the bonds, so a formally empty shell has one too.", "Energies are from the Fermi level, and states are counted down to −12 eV, or −17 for Si 3p. A shell may have gaps between its marks, so its centre is a mean and needn't be a level. Weight in a distant band can pull a mark far out, and the centre too.", "Densities of states are of both spins, and are converged to about 5%, except beside narrow peaks and in dips. Those at the Fermi level are averaged over about 0.1 eV, so beside a steep edge they take in its tail.", "The rest of the states lies in shells that aren't named, such as most elements' outer s, or in no orbital, as between the atoms. Most metals' empty p shells aren't projected on, so their neighbours' counts and shares take in part of that weight.", "The empty d shell of Sr is projected on for the shares, and not for the counts.", "The d shell of Sr is wide enough to take in part of the neighbours' states, so its weight at the Fermi level can be too high."], "structure": {"origin_choice": 2, "cell": {"a": 6.182, "b": 10.234, "c": 12.218}, "sites": [["Sr", "8a", 0.125, 0.125, 0.125], ["Ru", "16g", 0.125, 0.125, 0.502], ["Si", "16f", 0.125, 0.4471, 0.125]], "relaxed_in": "r²SCAN", "starting_structure": "a calculated one from the Alexandria database"}, "values": {"filled_shells": {"Ru 4d": {"electrons_per_atom": 7.7, "centre_eV": -2.4, "lower_mark_eV": -4.9, "upper_mark_eV": -1.0}, "Si 3p": {"electrons_per_atom": 2.8, "centre_eV": -3.17, "lower_mark_eV": -4.8, "upper_mark_eV": -1.2}}, "states_at_the_fermi_level_per_eV_per_atom": 0.21, "mean_states_per_eV_per_atom_in_ranges_from_the_fermi_level": {"−1.5 to 0 eV": 0.81, "−0.3 to 0 eV": 0.27, "0 to 0.3 eV": 0.17, "0 to 1.5 eV": 0.35}, "shares_at_the_fermi_level_percent": {"Ru 4d": 54, "Si 3p": 24, "Sr 4d": 11, "the rest": 10}, "states_at_the_fermi_level_per_eV_per_atom_of_its_element": {"Sr 4d": 0.12, "Ru 4d": 0.28, "Si 3p": 0.13}}, "ground_state": {"method": "r²SCAN", "program": "our DFT code", "energy_above_hull_meV_per_atom": 0, "magnetic_order": "none"}, "notes_on_the_results": {"notes": ["Within 1.5 eV of the Fermi level the density of states, per eV and atom and averaged over about 0.1 eV, is highest (1.65) at the lower end of that range. Within 1.5 eV of the Fermi level it is lowest (0.16) at +0.10 eV."]}, "run_times": {"this_property": ["Our DFT code, r²SCAN single point with density of states, 2 runs (10 atoms, 8×8×8 k-mesh, 14×14×14 k-mesh for the density of states): 33 to 34 s each on 16 vCPUs (AMD EPYC).", "Of these, the runs added for the analysis of the shells (methods run: r²SCAN) used 9.1 vCPU-minutes.", "Of these, the runs added for the analysis of the Fermi level (methods run: r²SCAN) used 8.8 vCPU-minutes.", "A calculation may also rest on runs that weren't added for it."]}}